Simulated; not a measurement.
{"material": "amorphous Ge₁₇Sb₈Te₇₅", "family": "selector and phase-change alloys", "design": {"base": "Te", "second": "Sb", "second_percent": 8, "third": "Ge", "third_percent": 17, "fourth": null, "fourth_percent": 0}, "nominal_atomic_percent": {"Ge": 17.0, "Sb": 8.0, "Te": 75.0}, "method": "One cell of this glass, which learned potentials quenched from the melt and DFT then relaxed. One cell's values scatter about the glass's. The melts were cooled under a load, which was chosen to bring six trial glasses near their measured densities. So fast a quench leaves more disorder than a real glass has, and the composition may really crystallise or unmix. VASP then calculated the cells in r²SCAN+rVV10 at one k-point, without spin. A cell counts as relaxed if no force is over 0.15 eV/Å. A learned potential proposes how the ions follow a strain or a field, and directions in which it slides are pinned. That can leave one cell's modulus a fifth too high. The moduli are Voigt's averages, an upper bound. Neighbours are counted within 0.4 Å of the sum of their covalent radii but not across four-membered rings, and their means are over the atoms. The mean bond length averages each kind of bond's median. The formation energy is from the elements' crystals and molecules, whose runs had their own cutoff and k-meshes, with no correction. The electrons' responses are plain r²SCAN's. The spectrum is of independent electrons on a finer mesh, with the empty bands raised by HSE06's shift. Tauc's line is fitted where α is 100,000 to 400,000 per cm. The index is at 1550 nm, from that spectrum alone. The index leaves out the defects' absorption, below the Tauc gap or under 0.25 eV in r²SCAN. A nearly gapless cell's index can be a fifth from the others'.", "check_against_measurements": {"summary": "Against measurements on chalcogenide films and glasses, this method's mean error, and its root-mean-square error in a change, were: density 3% low and 4% (32 cases, and 1 with no value); Young's modulus 14% low and 20% (32 cases); index 7% high and 11% (18 cases); dielectric constant κ 4% high and 24% (8 cases, and 2 with no value); Tauc gap 22% low and 29% (27 cases). Over amorphous materials of all sorts, they were 1% high and 2% for 50 bond lengths, and 1% high and 13% for 53 coordination numbers. Between like materials the Tauc gap did no better than predicting no change. There were too few cases to judge dielectric constant κ. No formation energy or thermal conductivity was compared.", "properties": {"density": {"bar": "met", "least_change_taken_as_resolved": "10%"}, "Young's modulus": {"bar": "missed, with an error in a change of 20%, against a bar of 13% and 44% for predicting no change", "least_change_taken_as_resolved": "22%"}, "refractive index": {"bar": "missed, with an error in a change of 11%, against a bar of 3.5% and 22% for predicting no change", "least_change_taken_as_resolved": "13%"}, "mean bond length": {"bar": "missed, with an error in a change of 2.7% among films, against a bar of 2% and 22% for predicting no change", "least_change_taken_as_resolved": "4%"}, "mean coordination number": {"bar": "missed, with an error in a change of 13% (15% among films), against a bar of 10% and 69% for predicting no change", "least_change_taken_as_resolved": "17%"}}, "failed": {"Tauc gap, between like materials": "an error in a change of 29%, against a bar of 9% and 24% for predicting no change"}}, "atoms_in_the_cell": {"Ge": 17, "Sb": 8, "Te": 75}, "density_g_per_cm3": 5.498, "youngs_modulus_gpa": 19.665, "mean_coordination": 2.5, "mean_bond_length_angstrom": 2.739, "formation_energy_ev_per_atom": 0.059, "refractive_index": 4.345, "tauc_gap_ev": 0.666, "bulk_modulus_gpa": 16.262, "shear_modulus_gpa": 7.572, "hse06_gap_between_levels_at_gamma_ev": 0.289, "failures": ["It gave no response to a field. Its gap in r²SCAN is under 0.25 eV, which is too narrow for a finite field."], "structure_from_the_learned_potential": {"cubic_cell_side_angstrom": 15.109, "positions_angstrom": {"Ge": [[0.342, 14.45, 3.734], [0.622, 7.318, 3.559], [12.288, 2.116, 7.947], [11.404, 3.444, 11.516], [0.646, 8.215, 14.48], [13.144, 0.357, 4.036], [7.953, 2.561, 3.772], [10.186, 12.632, 3.447], [10.163, 14.784, 2.266], [6.628, 6.076, 4.034], [5.553, 0.935, 6.111], [13.82, 11.496, 4.818], [7.518, 9.292, 9.108], [7.481, 8.395, 12.984], [2.776, 14.905, 11.782], [3.189, 1.931, 8.999], [12.28, 15.088, 12.265]], "Sb": [[3.502, 7.72, 12.038], [5.459, 6.102, 8.324], [6.796, 5.026, 0.329], [14.374, 5.445, 10.556], [0.536, 3.849, 1.052], [6.097, 13.866, 9.014], [8.465, 1.748, 14.17], [13.767, 4.308, 4.883]], "Te": [[7.656, 4.31, 5.675], [13.884, 11.249, 2.221], [8.575, 0.348, 11.652], [8.646, 6.991, 2.56], [11.739, 2.238, 13.802], [4.768, 14.248, 14.213], [5.806, 1.175, 3.498], [8.117, 14.582, 0.699], [10.763, 0.064, 8.154], [6.452, 12.785, 12.595], [2.435, 1.773, 1.31], [0.46, 12.171, 10.266], [5.365, 7.556, 5.731], [13.917, 11.95, 13.816], [13.15, 8.459, 14.54], [1.343, 4.821, 4.002], [1.263, 0.278, 9.356], [13.47, 2.336, 10.269], [2.283, 11.077, 8.6], [2.082, 1.268, 4.04], [7.717, 12.891, 4.228], [11.94, 9.576, 9.872], [8.237, 10.291, 11.364], [1.823, 8.542, 1.632], [4.87, 11.812, 0.808], [1.576, 8.571, 5.658], [9.589, 7.464, 6.084], [2.586, 2.391, 12.956], [7.912, 6.054, 11.973], [9.057, 2.894, 10.542], [4.971, 8.768, 9.191], [9.419, 9.145, 14.561], [13.46, 5.925, 7.859], [7.991, 9.598, 1.804], [3.921, 2.919, 6.717], [4.892, 9.603, 2.948], [8.971, 3.708, 1.672], [2.423, 4.152, 10.294], [8.837, 7.032, 8.788], [14.9, 2.665, 13.449], [14.336, 1.74, 6.269], [5.06, 1.041, 10.571], [12.874, 6.135, 0.91], [13.279, 2.898, 2.375], [4.398, 12.021, 10.572], [14.382, 9.657, 11.311], [8.037, 11.358, 7.677], [1.79, 10.189, 13.274], [3.818, 13.44, 2.75], [4.897, 5.099, 2.389], [5.779, 2.569, 14.403], [11.42, 13.164, 14.215], [13.492, 9.28, 6.174], [1.231, 13.12, 1.666], [6.813, 10.376, 5.057], [5.203, 8.488, 14.208], [1.546, 6.022, 13.415], [11.853, 13.133, 5.442], [0.726, 7.877, 9.588], [2.792, 10.794, 4.481], [14.788, 14.797, 13.384], [7.654, 1.192, 7.531], [2.594, 5.806, 7.937], [13.091, 7.353, 3.498], [13.109, 13.581, 8.899], [11.802, 5.989, 11.732], [4.442, 13.779, 6.741], [11.171, 4.386, 7.288], [10.087, 1.21, 4.386], [11.297, 12.164, 10.473], [12.477, 14.948, 1.079], [11.153, 10.533, 2.241], [0.67, 12.887, 5.846], [5.178, 5.251, 11.409], [10.708, 9.935, 6.338]]}}, "structure_relaxed_by_dft": {"cubic_cell_side_angstrom": 15.266, "positions_angstrom": {"Ge": [[0.276, 14.61, 3.88], [0.557, 7.433, 3.651], [12.481, 2.087, 8.15], [11.674, 3.313, 11.748], [0.628, 8.192, 14.67], [13.198, 0.311, 4.072], [8.149, 2.719, 3.727], [10.239, 12.782, 3.383], [10.166, 14.969, 2.239], [6.712, 6.272, 4.071], [5.787, 1.085, 6.06], [13.95, 11.644, 4.85], [7.481, 9.327, 9.192], [7.479, 8.44, 13.093], [3.055, 14.919, 11.578], [3.29, 2.002, 8.953], [12.546, 15.077, 12.501]], "Sb": [[3.461, 7.807, 12.182], [5.306, 6.246, 8.415], [6.983, 5.151, 0.374], [14.491, 5.477, 10.646], [0.629, 3.911, 1.141], [6.402, 14.181, 8.973], [8.493, 1.823, 14.267], [13.801, 4.289, 4.895]], "Te": [[7.85, 4.486, 5.626], [14.061, 11.433, 2.229], [8.666, 0.341, 11.767], [8.796, 7.292, 2.822], [11.906, 2.022, 14.006], [4.802, 14.466, 14.209], [5.985, 1.304, 3.445], [8.131, 14.761, 0.611], [10.889, 0.047, 8.332], [6.466, 12.836, 12.715], [2.504, 1.818, 1.568], [0.309, 12.163, 10.416], [5.356, 7.667, 5.748], [14.0, 11.983, 14.048], [13.303, 8.461, 14.704], [1.231, 4.907, 4.161], [1.627, 0.083, 9.118], [13.789, 2.326, 10.41], [2.179, 11.25, 8.741], [2.054, 1.263, 4.23], [7.803, 12.998, 4.309], [11.987, 9.593, 9.963], [8.229, 10.323, 11.449], [1.866, 8.438, 1.662], [4.842, 12.062, 0.815], [1.635, 8.74, 5.67], [9.672, 7.755, 6.241], [2.571, 2.266, 12.798], [7.746, 6.083, 12.029], [9.329, 2.829, 10.684], [4.889, 8.918, 9.305], [9.41, 9.206, 14.679], [13.48, 6.001, 7.991], [7.976, 9.71, 1.746], [4.165, 3.082, 6.752], [4.894, 9.809, 2.895], [9.216, 3.753, 1.616], [2.286, 4.043, 10.33], [8.908, 7.13, 8.859], [15.194, 2.518, 13.725], [14.428, 1.772, 6.374], [5.228, 1.158, 10.534], [13.082, 6.129, 0.977], [13.457, 2.957, 2.342], [4.655, 12.311, 10.517], [14.442, 9.651, 11.437], [8.027, 11.371, 7.718], [1.72, 10.204, 13.467], [3.856, 13.719, 2.759], [5.034, 5.289, 2.396], [5.831, 2.777, 14.631], [11.55, 13.267, 14.414], [13.594, 9.462, 6.247], [1.2, 13.295, 1.83], [6.828, 10.502, 5.077], [5.22, 8.57, 14.336], [1.592, 6.028, 13.547], [11.942, 13.328, 5.364], [0.716, 7.925, 9.695], [2.773, 10.943, 4.456], [15.01, 14.795, 13.706], [7.884, 1.409, 7.528], [2.493, 5.862, 7.985], [13.17, 7.422, 3.511], [13.119, 13.49, 8.901], [12.059, 5.866, 12.125], [4.753, 14.054, 6.703], [11.264, 4.337, 7.601], [10.08, 1.143, 4.491], [11.328, 12.153, 10.579], [12.574, 15.103, 1.204], [11.285, 10.682, 2.277], [0.597, 13.037, 5.995], [5.06, 5.293, 11.462], [10.876, 10.208, 6.653]]}}, "run_times": ["melt and quench on a learned NEP in LAMMPS, and an anneal on PET-MAD-S 1.6, 6 runs (100 atoms): 608 to 1,194 s each on 4 vCPUs (AMD EPYC, Intel Xeon).", "r²SCAN+rVV10 relaxation in VASP, 6 runs (100 atoms): 799 to 1,720 s each on 16 vCPUs (AMD EPYC).", "a step, with no result, 4 runs: 143 to 7,036 s each on 16 vCPUs (AMD EPYC, Intel Xeon).", "r²SCAN+rVV10 elastic constants in VASP, 6 runs (100 atoms): 1,136 to 2,109 s each on 16 vCPUs (AMD EPYC, Intel Xeon).", "HSE06 levels in VASP, 4 runs (100 atoms): 176 to 264 s each on 16 vCPUs (AMD EPYC).", "r²SCAN optical spectrum in VASP, 4 runs (100 atoms): 516 to 1,547 s each on 16 vCPUs (AMD EPYC)."]}